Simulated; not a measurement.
{"formula": "LaRh2Ir3", "space_group": "P6/mmm", "property": "relaxed structure and formation energy", "method": {"name": "r²SCAN", "program": "our DFT code", "known_error": "On alloys and other crystals with few anions or none in our tests, it missed measured formation enthalpies by 0.05 eV per atom and volumes by 1.5% on average. Its competing phases and elements may have used any of our builds. Put on one zero, their energies agreed within 0.13 meV per atom in nine of ten, but about one magnetic run in fifty ended in another state."}, "notes": ["A learned potential took the relaxation's first steps, and DFT finished it. No distortion of lower symmetry was looked for, except any that an order of spins or orbitals brings, so the crystal may be unstable against one.", "The values with spin–orbit coupling rest on a further run, with no atom moved. All the others leave it out. In our tests on six compounds, our DFT code and VASP differed by 0.01 eV per atom on average in the coupling's effect on the formation energy.", "The hull is built from a list of measured and predicted phases of these elements, in the same method. Most of those were relaxed by a learned potential and then loosely by DFT, which in a few left the potential's cell as it was.", "In our tests the cohesive energies of 22 transition metals missed by 0.4 eV per atom on average, and a compound carries its elements' errors in proportion.", "The states at the Fermi level are averaged over about 0.1 eV.", "The formation energy is relative to double hcp La, fcc Rh and fcc Ir.", "Our list of phases has no other structure of this formula, so none was compared."], "structure": {"cell": {"a": 5.305, "c": 4.315}, "sites": [["La", "1a", 0, 0, 0], ["Rh", "2c", "1/3", "2/3", 0], ["Ir", "3g", 0.5, 0, 0.5]], "relaxed_in": "r²SCAN", "before_relaxation": {"source": "a calculated one from the Alexandria database", "space_group": "P6/mmm", "cell": {"a": 5.343, "c": 4.346}, "sites": [["La", "1a", 0, 0, 0], ["Rh", "2c", "1/3", "2/3", 0], ["Ir", "3g", 0.5, 0, 0.5]]}}, "values": {"formation_energy_eV_per_atom": -0.386, "energy_above_hull_meV_per_atom": 29, "cohesive_energy_eV_per_atom": 6.42, "band_gap_eV": 0.0, "states_at_fermi_level_per_eV_per_atom": 1.11, "unenhanced_sommerfeld_coefficient_mJ_per_K2_per_mol_of_atoms": 2.61, "density_g_per_cm3": 14.55, "volume_Å3_per_atom": 17.53, "magnetic_order": "none", "formation_energy_with_spin_orbit_eV_per_atom": -0.402, "band_gap_with_spin_orbit_eV": 0.0, "states_at_fermi_level_with_spin_orbit_per_eV_per_atom": 1.16, "dimensions_of_bonding": 3, "is_polar": false, "nearest_neighbours_Å": {"Rh–Ir": 2.65, "La–Rh": 3.06}, "neighbours": {"La": "6 Rh at 3.06 Å and 12 Ir at 3.42 Å", "Rh": "6 Ir at 2.65 Å, 3 La at 3.06 Å and 3 Rh at 3.06 Å", "Ir": "4 Rh at 2.65 Å, 4 Ir at 2.65 Å and 4 La at 3.42 Å [icosahedron]"}, "lowest_mixture_of_other_formulas": [{"formula": "La2Rh2Ir5", "space_group": "R-3m", "share_of_atoms": 0.75, "formation_energy_eV_per_atom": -0.544, "structure_is_by_analogy": true}, {"formula": "Rh2Ir", "space_group": "Immm", "share_of_atoms": 0.25, "formation_energy_eV_per_atom": -0.025, "structure_is_from": "Alexandria"}], "energy_above_that_mixture_meV_per_atom": 29}, "notes_on_the_results": {"notes": ["The relaxed crystal is itself among the listed phases, one from Alexandria.", "No lower state came from starting with parallel or opposed spins."]}, "run_times": {"relaxation_and_ground_state": ["The learned potential PET-MAD, first guess at the structure, which DFT may not use (6 atoms): 13 s on 4 vCPUs (AMD EPYC).", "Our DFT code, r²SCAN single point, 15 runs: from 4 s (6 atoms, 392 k-points, light settings) to 31 s (6 atoms, 392 k-points, spin-polarised, light settings) on 4 vCPUs, summing to 2.6 min.", "Our DFT code, r²SCAN single point, 3 runs (12 atoms, spin-polarised, light settings): from 5 s (196 k-points) to 18 s (192 k-points) on 16 vCPUs (AMD EPYC), summing to 33 s.", "Our DFT code, r²SCAN relaxation (6 atoms, 441 k-points, 4 steps): 9 s on 4 vCPUs (Intel Xeon 6975P-C).", "Our DFT code, r²SCAN single point with band energies (6 atoms, 576 k-points, bands at 182 k-points): 8 s on 4 vCPUs (AMD EPYC 9R45).", "Our DFT code, r²SCAN single point with density of states (6 atoms, 252 k-points, 2,016-point k-mesh for the density of states): 8 s on 4 vCPUs (Intel Xeon 6975P-C).", "Our DFT code, r²SCAN+SOC single point with density of states (6 atoms, 252 k-points, 2,016-point k-mesh for the density of states): 28 s on 4 vCPUs (Intel Xeon 6975P-C).", "Together these used 24 vCPU-minutes."]}}